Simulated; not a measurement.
{"formula": "Sr2ZnSn2OS6", "space_group": "P-42_1m", "property": "an insulator's gap by GW with its levels iterated, and r²SCAN's screening held", "method": {"name": "evGW₀, starting from the crystal as relaxed in r²SCAN", "program": "VASP 6.6.1; our DFT code", "as_run": ["evGW₀, by VASP on top of our DFT code's G₀W₀, on the structure that r²SCAN relaxed in our DFT code, without spin–orbit coupling or phonons. The levels in G are iterated, while the orbitals and the screening stay r²SCAN's."], "by_quantity": ["band gap, least direct gap: evGW₀"], "in_general": "The quasiparticle levels are put back into the Green's function until they reproduce themselves, while the orbitals and the screening stay r²SCAN's. That suits s and p semiconductors, and fails where r²SCAN's bands are poor. Spin–orbit coupling and phonons are left out. On nine simple solids it missed measured gaps, with phonons' effect removed, by 0.1 eV on average and 0.4 at worst. Our DFT code calculates the first step and VASP the further cycles. Our own scripts extrapolate the first step in plane waves and k-points, add the cycles' change, and interpolate onto denser bands."}, "notes": ["evGW₀, by VASP on top of our DFT code's G₀W₀, on the structure that r²SCAN relaxed in our DFT code, without spin–orbit coupling or phonons. The levels in G are iterated, while the orbitals and the screening stay r²SCAN's.", "Convergence: the first step is our DFT code's, extrapolated in its k-mesh and basis, with a remainder that is fitted to higher cutoffs in small cells. What the cycles add to it is VASP's, on 2 k-points with the screening cut off at 100 eV. The numerical error is about ±0.13 eV, its largest part from interpolating between the mesh's k-points."], "structure": {"cell": {"a": 9.702, "c": 6.367}, "sites": [["Sr", "4e", 0.1569, 0.6569, 0.4906], ["Zn", "2a", 0, 0, 0], ["Sn", "4e", 0.3669, 0.8669, 0.931], ["O", "2c", 0, 0.5, 0.2094], ["S", "4e", 0.3662, 0.8662, 0.2978], ["S", "8f", 0.0631, 0.1635, 0.2489]], "relaxed_in": "r²SCAN", "starting_structure": "a measured one from the Crystallography Open Database"}, "values": {"band_gap_by_evGW₀_in_eV": 4.01, "least_direct_gap_by_evGW₀_in_eV": 4.02}, "notes_on_the_results": {"notes": ["Band gap by evGW₀: 4.01 eV, indirect, from M to Γ. The least direct gap is 4.02 eV, at Γ. Other k-points, in another valley or along a flat band, lie so near an edge in energy that whether the gap is direct is too close to tell. Taken at face value, the valence band is 0.01 eV lower at Γ than at M.", "Between the two edge states r²SCAN gives a gap of 2.47 eV, one step of GW from it gives 3.78 and evGW₀ gives 4.01.", "One step keeps only the share Z of the correction, 0.77 at the top and 0.81 at the bottom, and iterating the levels restores part of the rest."], "on_the_method": {"caveats": ["The numerical error is about ±0.13 eV, its largest part from interpolating between the mesh's k-points."], "uncertainty_of_the_calculation": {"band gap": "0.13 eV"}}}, "run_times": {"this_calculation": ["Our DFT code, G₀W₀@r²SCAN quasiparticle energies with their ground state, 3 runs (24 atoms): from 2.0 min (12 k-points, 1,463 bands, 100 eV screening cutoff) to 3.0 min (2 k-points, 3,010 bands, 165 eV screening cutoff) on 16 vCPUs, summing to 7.7 min.", "Our DFT code, G₀W₀@r²SCAN quasiparticle energies with their ground state, 2 runs (24 atoms, 2 k-points): 42 s (1,463 bands, 100 eV screening cutoff) and 92 s (1,590 bands, 105 eV screening cutoff) on 4 vCPUs (AMD EPYC).", "Our DFT code, G₀W₀@r²SCAN quasiparticle energies with their ground state (24 atoms, 2 k-points, 5,831 bands, 260 eV screening cutoff): 2.0 min on 60 vCPUs (AMD EPYC).", "Our DFT code, r²SCAN single point with band energies (24 atoms, 16 k-points, bands at 3 k-points): 15 s on 4 vCPUs (AMD EPYC).", "Our DFT code, r²SCAN+SOC single point with band energies (24 atoms, 16 k-points, with a search for the band edges over many further k-points): 33 s on 16 vCPUs (AMD EPYC)."]}}